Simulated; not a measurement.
{"formula": "BaPd2In", "space_group": "R-3m", "property": "optical response and colour of a metal", "method": {"name": "r²SCAN", "program": "dft", "known_error": "In our tests on 21 metals, its reflectance near 633 nm missed the measured one by 4 percentage points in the median, but by 19 to 28 in copper, TiN and AuAl₂, and in an earlier test by 38 in VN."}, "notes": ["The spectrum is that of independent particles, without local fields or spin–orbit coupling. The free electrons' damping isn't calculated, but taken as 0.1 eV. The transitions between bands are smeared by 0.1 eV, and their lifetimes, which would smooth peaks and dips, are left out.", "A reflectance is a flat surface's at normal incidence, and the colour is that of its mirror reflection in daylight. They and ε are means over polarisations. The film is free-standing and has that mean ε, and the sunlight is AM1.5G. The sphere is far smaller than the wavelength, and a value for a range is a mean over photon energy.", "The lowest plasmon is taken as the first energy at which ε₁ rises through zero with an ε₂ under 2, or under 5 if that zero is sharp. The strongest peak of energy loss can lie far higher."], "values": {"unscreened_plasma_energy_of_free_electrons_eV": 4.88, "least_unscreened_plasma_energy_over_polarisations_eV": 2.27, "polarisation_of_plasmon_and_onset": "across c", "lowest_plasmon_eV": 6.02, "interband_onset_eV": null, "reflectance_percent": {"450 nm": 43, "550 nm": 46, "633 nm": 49, "650 nm": 50}, "permittivity_at_633_nm": {"ε1": -2.0, "ε2": 7.3}, "interband_ε2": {"0.5 eV": 56, "0.75 eV": 37, "1 eV": 14, "1.25 eV": 7.8, "1.5 eV": 5.4, "2 eV": 7.1, "3 eV": 6.5, "5 eV": 3.9}, "plasmonic_quality_−ε1/ε2_at_633_nm": 0.27, "colour_CIELAB": {"L*": 74, "a*": -1, "b*": 3, "C*": 3}, "sunlight_absorbed_by_an_opaque_piece_percent": 40, "daylight_through_a_10_nm_film_percent": 45, "width_of_hyperbolic_range_eV": 0.0, "absorption_of_a_small_sphere_in_water_um2_per_um3": {"400 to 700 nm": 29, "700 to 1350 nm": 7.6}, "mean_interband_ε2_from_800_to_2500_nm": 22}, "structure": {"cell": {"a": 4.66, "c": 16.583}, "sites": [["Ba", "3a", 0, 0, 0], ["Pd", "6c", 0, 0, 0.1946], ["In", "3b", 0, 0, 0.5]], "relaxed_in": "r²SCAN", "starting_structure": "a calculated one from the Alexandria database"}, "ground_state": {"method": "r²SCAN", "program": "dft", "energy_above_hull_meV_per_atom": 10, "magnetic_order": "none"}, "notes_on_the_results": {"notes": ["The free electrons' plasma energy is 4.88 eV (5.8 across c and 2.3 along c). The plasmon is given for light polarised across c, where the crystal conducts best. With the transitions between bands, the lowest plasmon lies at 6.02 eV, where that polarisation's ε₁ rises through zero and ε₂, with the free electrons' part, is 1.9. By axis, the lowest plasmons are: 6.02 eV across c and none under 8 eV (a zero at 0.39 eV is too damped) along c.", "Up to 8 eV, the mean ε₂ of the transitions between bands has local peaks of 9.1 at 2.3 eV and 3.8 at 7.1 eV. For light polarised across c, the ε₂ of the transitions between bands is already over 1 at 0.3 eV, the lowest energy that is looked at, so no onset is given. A clear window, in which it stays under 1 just above the plasmon, is looked for only where the plasmon lies under 5 eV.", "At 633 nm, by axis, ε is −6.0 + 7.7i across c and 6.1 + 6.5i along c. Depending on the polarisation, it reflects 59% across c and 29% along c, a contrast of 31 points by the unrounded values.", "The absorption of a small sphere of it in water has no strong, clear peak between 0.5 and 5 eV, but rises to 99 μm² per μm³ by 5 eV. The sphere's plasmon needs ε₁ near −3.5 and a small ε₂.", "From 1.35 eV to 4.46 eV, ε₁ is negative for one polarisation and positive for another, and that is the widest of several such stretches. But to count as hyperbolic it has to be larger in size than ε₂ in both, and no such range is 0.05 eV wide. Within that stretch it comes nearest at 1.87 eV, where ε is −6.7 + 7.8i across c and 5.2 + 5.9i along c.", "The remaining notes are on the crystal's structure and ground state.", "The crystal lies 10 meV per atom above another structure of this formula, one from OQMD in space group Pmmn."]}, "run_times": {"this_property": ["r²SCAN single point with independent-particle optics (4 atoms, 675 k-points, 45 empty bands, k·p interpolation between the k-points): 6.8 min on 4 vCPUs (AMD EPYC)."]}}